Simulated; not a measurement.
{"formula": "CsBr2", "space_group": "I4/mmm", "property": "band gap", "method": {"name": "HSE06, without phonons or spin–orbit coupling, but for the values that name the coupling", "program": "dft", "known_error": "In our tests on 150 semiconductors to which it gave 1 to 4 eV, HSE06 missed the measured gap by 0.3 eV on average, and was up to about 1 eV too narrow in ionic ones."}, "notes": ["In our tests on 16 gaps under 4 eV, HSE06 with the coupling was 0.2 eV narrower than measured on average, and it can be 1 eV narrower in an ionic crystal.", "Coordinates of k are in the reciprocal axes of the conventional cell."], "structure": {"cell": {"a": 4.834, "c": 21.786}, "sites": [["Cs", "4e", 0, 0, 0.1435], ["Br", "4e", 0, 0, 0.3086], ["Br", "4e", 0, 0, 0.4425]], "relaxed_in": "r²SCAN+rVV10", "starting_structure": "a calculated one from the Alexandria database"}, "values": {"band_gap_eV": 2.61, "gap_type": "direct", "valence_top_at": "zone-boundary point k = (0, 0, 1)", "conduction_bottom_at": "zone-boundary point k = (0, 0, 1)", "least_direct_gap_eV": 2.61, "band_gap_with_spin_orbit_eV": 2.55}, "ground_state": {"method": "r²SCAN+rVV10", "program": "dft", "energy_above_hull_meV_per_atom": 30, "band_gap_eV": 2.11, "magnetic_order": "none"}, "notes_on_the_results": {"notes": ["The valence bands are as high at a point near k = (0.12, 0.07, 0.99), to within 0.01 eV.", "The gap with spin–orbit coupling is HSE06's, less the 0.06 eV that the coupling takes from the gap in r²SCAN on this structure.", "The remaining notes are on the crystal's structure and ground state.", "The crystal's relaxation began in space group P-1 with 6 atoms in the primitive cell, and ended within 0.03 Å of the higher symmetry of space group I4/mmm."]}, "run_times": {"this_property": ["HSE06 single point with band energies (6 atoms, 50 k-points, bands at 9 k-points): 8 s on 16 vCPUs (AMD EPYC).", "r²SCAN single point, 2 runs (6 atoms): 11 s (50 k-points) and 20 s (168 k-points) on 4 vCPUs (Intel Xeon).", "r²SCAN single point with band energies (6 atoms, 50 k-points, bands at 133 k-points): 4 s on 16 vCPUs (AMD EPYC).", "r²SCAN single point with band energies (6 atoms, 50 k-points, bands at 22 k-points): 11 s on 4 vCPUs (Intel Xeon).", "r²SCAN+SOC single point with band energies (6 atoms, 50 k-points, with a search for the band edges over many further k-points): 5 s on 16 vCPUs (AMD EPYC).", "Together these used 7.3 vCPU-minutes.", "Of these, the runs added for a study of the band edges with spin–orbit coupling (methods run: r²SCAN, r²SCAN+SOC) used 5.2 vCPU-minutes.", "A calculation may also rest on runs that weren't added for it."]}}